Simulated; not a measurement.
{"material": "amorphous Al₀.₇Si₀.₃O₁.₆₅ on Ge", "family": "amorphous insulators on silicon, germanium and other cubic channels", "design": {"channel": "Ge", "host": "Al", "guest": "Si", "share": 0.3, "nitrogen": 0}, "what": "one cell of amorphous Al₀.₇Si₀.₃O₁.₆₅", "formula": "Al32O76Si14", "method": "Quenched from the melt with the learned potential PET-MAD, which also gave the vibrations, and relaxed with its cell in r²SCAN (our DFT code). The gap with vibrations is from one snapshot, so its difference from the gap at rest is noisy. A gap is at Γ. It passes over one filled level for every 20 anions, and up to as many empty ones that are spread over fewer than ten atoms. Our DFT code is version 0.2.0, and VASP is version 6.6.1, in our patched build r10. PET-MAD gives forces in two ways, as the gradient of its energy and by a quicker direct prediction, which needn't agree with it. This cell was quenched with the gradient, and the glasses in the method's own check against measurements with the direct forces. The optical permittivity is from r²SCAN in VASP.", "check_against_measurements": {"summary": "This method failed its check, against internal photoemission from one group on 12 channels and photoemission from seven groups on silicon. Between channels, a change in the insulator's conduction edge over the channel's valence edge was 0.68 eV off (root mean square), where 0.5 was allowed and predicting no change gives 0.70. A change of insulator was 0.69 eV off for electrons, against 0.64, and 0.87 for holes, against 0.92. Without silica, both were about twice as far off as predicting no change. Against internal photoemission, the conduction edges of insulators other than silica lay 0.5 eV too low on silicon, on average, and 0.5 eV too high on germanium. Barriers for holes were 0.7 eV too high on average, and Al₂O₃'s and HfO₂'s on silicon 0.9 to 2.3 eV too high. Nine of the alloy channels weren't compared, SiGe among them. The channel's gap, which the barrier for electrons subtracts, is unchecked, as are the density, the permittivity and the bonds.", "properties": {}}, "caveats": ["By our own rule, a cell is partly crystallised if its cations' strongest Bragg peak is over half a perfect crystal's. Glassy ones have 0.15 to 0.4 of it, and some lie between.", "The hybrid's gaps of these glasses can miss those of real films by about 2 eV either way. Silica's is 9.9 eV against a measured 8.9 (Afanas'ev and Stesmans, 2000)."], "quench_ps": 13.8, "partly_crystallised": false, "density_g_cm3": 2.53, "optical_permittivity_zz": 2.377, "gap_ev": {"r2scan": 4.867, "hse06": 5.927, "dielectric_dependent_pbe0": 8.395, "dielectric_dependent_pbe0_with_vibrations": 8.045}, "cations": {"Al": {"anions_around": 4.5, "median_bond_angstrom": 1.804}, "Si": {"anions_around": 4.0, "median_bond_angstrom": 1.622}}, "largest_force_left_ev_angstrom": 0.014, "structure_from_learned_potential": {"lattice_angstrom": [[11.848, 0.0, 0.0], [0.0, 11.848, 0.0], [0.0, 0.0, 11.848]], "sites_fractional": [["Al", 0.7048, 0.5455, 0.5377], ["O", 0.095, 0.0857, 0.3579], ["O", 0.4869, 0.5093, 0.8442], ["O", 0.1717, 0.7428, 0.2712], ["Si", 0.5373, 0.0784, 0.7838], ["Al", 0.5485, 0.7599, 0.5587], ["O", 0.0706, 0.8852, 0.7217], ["Si", 0.7611, 0.9543, 0.3884], ["Al", 0.161, 0.0581, 0.8598], ["Al", 0.6544, 0.7091, 0.3762], ["Si", 0.5436, 0.7222, 0.1444], ["O", 0.0677, 0.8766, 0.4406], ["O", 0.0387, 0.3117, 0.8103], ["O", 0.6061, 0.2227, 0.4749], ["O", 0.6464, 0.5044, 0.6688], ["Al", 0.7331, 0.2451, 0.8114], ["Al", 0.9484, 0.646, 0.8935], ["O", 0.2771, 0.3832, 0.7884], ["Al", 0.8903, 0.5733, 0.3217], ["Si", 0.334, 0.4126, 0.6618], ["O", 0.9176, 0.5167, 0.8395], ["Si", 0.3589, 0.0526, 0.1654], ["O", 0.2959, 0.1402, 0.2423], ["O", 0.9735, 0.6514, 0.4431], ["O", 0.1991, 0.7507, 0.0621], ["O", 0.8371, 0.2252, 0.495], ["O", 0.6128, 0.7325, 0.8699], ["O", 0.9504, 0.4365, 0.3667], ["O", 0.141, 0.133, 0.7355], ["O", 0.2831, 0.9393, 0.1365], ["O", 0.4989, 0.9528, 0.8057], ["O", 0.746, 0.4024, 0.4698], ["O", 0.6592, 0.0925, 0.0901], ["Al", 0.8612, 0.7329, 0.5], ["O", 0.7628, 0.9344, 0.9436], ["O", 0.47, 0.0414, 0.4612], ["O", 0.1571, 0.3098, 0.3458], ["O", 0.7718, 0.6124, 0.4054], ["O", 0.7022, 0.9876, 0.2662], ["Al", 0.2528, 0.7011, 0.9162], ["Si", 0.565, 0.4359, 0.7479], ["O", 0.8653, 0.8464, 0.6158], ["O", 0.9824, 0.6349, 0.0402], ["Si", 0.1029, 0.7556, 0.7385], ["Al", 0.1799, 0.2643, 0.7916], ["Al", 0.0373, 0.5689, 0.5468], ["O", 0.1141, 0.5295, 0.2121], ["Al", 0.9571, 0.9532, 0.6624], ["Al", 0.3558, 0.4462, 0.9089], ["Si", 0.869, 0.6387, 0.1238], ["O", 0.6345, 0.6949, 0.2384], ["O", 0.0783, 0.179, 0.1435], ["O", 0.7654, 0.8193, 0.4123], ["O", 0.9426, 0.4645, 0.6056], ["Al", 0.2937, 0.8052, 0.2128], ["O", 0.9853, 0.044, 0.5455], ["O", 0.8728, 0.0947, 0.1081], ["Al", 0.906, 0.3693, 0.4932], ["Al", 0.446, 0.9281, 0.3731], ["O", 0.8387, 0.7427, 0.8381], ["O", 0.4245, 0.7517, 0.2022], ["O", 0.7418, 0.2298, 0.2979], ["O", 0.4646, 0.3803, 0.6703], ["Al", 0.5094, 0.8103, 0.7852], ["Al", 0.7487, 0.0744, 0.9669], ["O", 0.051, 0.9565, 0.0994], ["Al", 0.1889, 0.8014, 0.4083], ["Al", 0.1708, 0.8978, 0.0429], ["O", 0.2654, 0.3233, 0.5876], ["O", 0.5283, 0.618, 0.0602], ["O", 0.5885, 0.6346, 0.493], ["O", 0.6583, 0.115, 0.8417], ["Si", 0.3088, 0.6836, 0.63], ["O", 0.9441, 0.6962, 0.2297], ["Si", 0.3751, 0.1976, 0.9492], ["O", 0.3189, 0.5467, 0.6379], ["Al", 0.7325, 0.7932, 0.9467], ["Al", 0.6005, 0.9684, 0.151], ["O", 0.2823, 0.562, 0.9444], ["Si", 0.7236, 0.2701, 0.4268], ["O", 0.1353, 0.4804, 0.4731], ["O", 0.0274, 0.2771, 0.5483], ["O", 0.7936, 0.6505, 0.6069], ["Al", 0.0965, 0.4474, 0.3248], ["O", 0.8883, 0.9964, 0.362], ["Al", 0.7612, 0.1212, 0.202], ["Al", 0.9309, 0.1739, 0.6032], ["O", 0.0507, 0.6653, 0.6547], ["Al", 0.1543, 0.331, 0.4959], ["O", 0.0298, 0.1001, 0.9377], ["Al", 0.9365, 0.4108, 0.7477], ["O", 0.4016, 0.7418, 0.8815], ["O", 0.472, 0.9954, 0.2293], ["O", 0.4037, 0.1065, 0.048], ["O", 0.3092, 0.8774, 0.3549], ["Al", 0.505, 0.6405, 0.9221], ["O", 0.7787, 0.7061, 0.053], ["O", 0.9132, 0.0834, 0.7286], ["Al", 0.7723, 0.7591, 0.7046], ["O", 0.5429, 0.8267, 0.4245], ["O", 0.3925, 0.3266, 0.9832], ["O", 0.4439, 0.1637, 0.8359], ["O", 0.6947, 0.0218, 0.4871], ["Si", 0.0156, 0.999, 0.4181], ["O", 0.4311, 0.7475, 0.6491], ["O", 0.2407, 0.7323, 0.7407], ["O", 0.0856, 0.7121, 0.8679], ["Al", 0.157, 0.1803, 0.2672], ["O", 0.589, 0.8411, 0.0817], ["O", 0.5617, 0.1057, 0.6524], ["Al", 0.9523, 0.184, 0.8374], ["O", 0.8494, 0.2844, 0.7195], ["O", 0.6309, 0.8087, 0.6724], ["O", 0.2096, 0.9328, 0.909], ["Si", 0.0075, 0.0837, 0.0792], ["O", 0.8269, 0.1989, 0.9189], ["Si", 0.5786, 0.0946, 0.5183], ["Al", 0.0882, 0.6653, 0.1658], ["O", 0.2412, 0.1842, 0.9118], ["O", 0.6313, 0.3441, 0.8195], ["O", 0.8313, 0.5279, 0.1894], ["O", 0.2452, 0.7204, 0.5181]]}, "structure_after_r2scan": {"lattice_angstrom": [[11.822, 0.022, 0.227], [0.022, 11.609, -0.243], [0.227, -0.243, 11.833]], "sites_fractional": [["Al", 0.7006, 0.5507, 0.5441], ["O", 0.1049, 0.0808, 0.3522], ["O", 0.4781, 0.4968, 0.8447], ["O", 0.1764, 0.7395, 0.2723], ["Si", 0.5418, 0.0725, 0.7877], ["Al", 0.5434, 0.7684, 0.5584], ["O", 0.0704, 0.9085, 0.7344], ["Si", 0.7693, 0.9537, 0.3759], ["Al", 0.1415, 0.0352, 0.8436], ["Al", 0.6537, 0.7034, 0.3745], ["Si", 0.5438, 0.6976, 0.1461], ["O", 0.0777, 0.8768, 0.4473], ["O", 0.0351, 0.3282, 0.8275], ["O", 0.6112, 0.2289, 0.5026], ["O", 0.6345, 0.5174, 0.6747], ["Al", 0.7406, 0.2407, 0.8045], ["Al", 0.927, 0.665, 0.9091], ["O", 0.2738, 0.3747, 0.7814], ["Al", 0.8935, 0.5687, 0.321], ["Si", 0.3344, 0.4074, 0.6561], ["O", 0.8977, 0.5369, 0.8405], ["Si", 0.371, 0.0483, 0.1568], ["O", 0.3092, 0.1403, 0.2392], ["O", 0.974, 0.6524, 0.442], ["O", 0.1991, 0.7503, 0.0626], ["O", 0.8424, 0.2276, 0.4985], ["O", 0.6115, 0.7264, 0.8693], ["O", 0.9535, 0.4333, 0.3677], ["O", 0.1042, 0.14, 0.743], ["O", 0.2853, 0.9376, 0.134], ["O", 0.5, 0.9508, 0.8274], ["O", 0.7508, 0.4086, 0.4859], ["O", 0.6537, 0.1161, 0.0995], ["Al", 0.8561, 0.7337, 0.496], ["O", 0.7285, 0.9424, 0.9942], ["O", 0.4774, 0.0507, 0.4485], ["O", 0.1631, 0.3091, 0.3418], ["O", 0.7728, 0.6112, 0.406], ["O", 0.7147, 0.9868, 0.2545], ["Al", 0.253, 0.7049, 0.9148], ["Si", 0.5607, 0.4295, 0.742], ["O", 0.864, 0.8515, 0.6115], ["O", 0.0002, 0.618, 0.0404], ["Si", 0.0945, 0.7697, 0.7494], ["Al", 0.17, 0.2644, 0.8021], ["Al", 0.0382, 0.5796, 0.5486], ["O", 0.1203, 0.5239, 0.2113], ["Al", 0.9541, 0.9593, 0.6587], ["Al", 0.3432, 0.4415, 0.9065], ["Si", 0.884, 0.6256, 0.1213], ["O", 0.626, 0.6632, 0.2412], ["O", 0.0877, 0.1766, 0.1402], ["O", 0.7656, 0.8175, 0.4029], ["O", 0.9499, 0.4736, 0.6129], ["Al", 0.2951, 0.8039, 0.208], ["O", 0.99, 0.0493, 0.5454], ["O", 0.8712, 0.1091, 0.1105], ["Al", 0.9123, 0.374, 0.4995], ["Al", 0.4545, 0.9312, 0.3608], ["O", 0.8267, 0.7744, 0.8399], ["O", 0.4219, 0.7384, 0.1932], ["O", 0.7366, 0.2383, 0.3113], ["O", 0.4649, 0.3736, 0.6609], ["Al", 0.5089, 0.8071, 0.7896], ["Al", 0.7449, 0.0913, 0.9754], ["O", 0.044, 0.9547, 0.1003], ["Al", 0.1992, 0.7996, 0.41], ["Al", 0.17, 0.8996, 0.0451], ["O", 0.2734, 0.3208, 0.5716], ["O", 0.5317, 0.5962, 0.0519], ["O", 0.5866, 0.6371, 0.4954], ["O", 0.6643, 0.1094, 0.8418], ["Si", 0.3061, 0.6852, 0.6356], ["O", 0.9466, 0.693, 0.2291], ["Si", 0.3657, 0.1898, 0.9414], ["O", 0.3178, 0.5462, 0.6433], ["Al", 0.7188, 0.7908, 0.9601], ["Al", 0.6268, 0.9606, 0.1259], ["O", 0.2661, 0.5609, 0.9359], ["Si", 0.726, 0.2742, 0.4432], ["O", 0.1379, 0.4858, 0.4726], ["O", 0.0323, 0.2814, 0.5481], ["O", 0.7916, 0.6551, 0.6085], ["Al", 0.1015, 0.4468, 0.3251], ["O", 0.9, 0.9893, 0.3594], ["Al", 0.7547, 0.1349, 0.2055], ["Al", 0.9329, 0.1812, 0.6073], ["O", 0.0486, 0.6874, 0.6522], ["Al", 0.1589, 0.3333, 0.4912], ["O", 0.0212, 0.0923, 0.9375], ["Al", 0.9373, 0.4238, 0.7561], ["O", 0.4019, 0.7357, 0.8841], ["O", 0.4842, 0.9856, 0.2105], ["O", 0.4022, 0.0995, 0.0347], ["O", 0.317, 0.878, 0.3508], ["Al", 0.5045, 0.6316, 0.919], ["O", 0.8095, 0.6934, 0.0303], ["O", 0.8948, 0.0857, 0.7282], ["Al", 0.7674, 0.7699, 0.7059], ["O", 0.5429, 0.8272, 0.4212], ["O", 0.3657, 0.3223, 0.9838], ["O", 0.4494, 0.169, 0.8308], ["O", 0.7004, 0.0258, 0.4763], ["Si", 0.024, 0.9976, 0.4171], ["O", 0.4264, 0.7532, 0.6546], ["O", 0.232, 0.7347, 0.7506], ["O", 0.061, 0.7333, 0.8747], ["Al", 0.1668, 0.1764, 0.2619], ["O", 0.606, 0.8112, 0.0871], ["O", 0.5624, 0.0774, 0.6524], ["Al", 0.9586, 0.1855, 0.8361], ["O", 0.8589, 0.2914, 0.718], ["O", 0.6257, 0.815, 0.6735], ["O", 0.2081, 0.9244, 0.9077], ["Si", 0.0056, 0.0855, 0.08], ["O", 0.8271, 0.2074, 0.9181], ["Si", 0.5821, 0.0932, 0.5188], ["Al", 0.0961, 0.6595, 0.1628], ["O", 0.2377, 0.1649, 0.8937], ["O", 0.6326, 0.3347, 0.8001], ["O", 0.8359, 0.5195, 0.1878], ["O", 0.2509, 0.7228, 0.5225]]}, "run_times": ["r²SCAN and HSE06 on the channel's crystal in our DFT code (8 atoms): 44 s on 16 vCPUs (Intel Xeon).", "melt and quench of the insulator on the channel with PET-MAD, 10 runs (255 atoms): 656 to 3,814 s each on 16 vCPUs (AMD EPYC, Intel Xeon).", "r²SCAN relaxation of the stack in our DFT code, 10 runs (255 atoms): 214 to 877 s each on 16 vCPUs (AMD EPYC, Intel Xeon).", "melt, quench and vibrations of the glass with PET-MAD, on its energy's gradient, 6 runs (122 atoms): 3,114 to 6,176 s each on 4 vCPUs (AMD EPYC, Intel Xeon).", "r²SCAN relaxation of the glass in our DFT code, 6 runs (122 atoms): 150 to 490 s each on 16 vCPUs (AMD EPYC, Intel Xeon).", "levels of the glass in our DFT code, once with HSE06 and twice with dielectric-dependent PBE0, 6 runs (122 atoms): 171 to 415 s each on 16 vCPUs (AMD EPYC, Intel Xeon)."]}